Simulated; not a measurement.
{"formula": "FeRu2(CO)6Cl6·3H2O", "space_group": "P-1", "property": "Bader charges", "method": {"name": "r²SCAN+U+rVV10 (U = 2.5 eV on Fe), with Bader's analysis of the density", "program": "our DFT code", "known_error": "In our tests on over 100 crystals, our DFT code's and VASP's mean charges of an element differed by 0.01 e in the median, and by about 0.3 e at most, in perchlorates, where our DFT code's match a calculation with all the electrons."}, "notes": ["Sites are numbered by element in the order of the structure's list, and are given only where an element's atoms differ by 0.05 e or more.", "A Bader charge is not an oxidation state: in a salt it's usually smaller, and in an alloy it also counts how the atoms share the space.", "Our own script averages the atoms' charges, and gives any maximum of the density on a bond between two like atoms of a non-metal or metalloid to those atoms.", "The remaining notes are on the crystal's structure and ground state.", "In our tests on oxides, the gap in r²SCAN with a U missed measured ones by 0.5 eV on average, and was about as often too wide as too narrow.", "r²SCAN+U+rVV10 can choose the wrong magnetic order, or give one to a crystal that really has none."], "caution": "The crystal's structure or ground state is in some doubt; see the notes after the results.", "values": {"mean_charges_e": {"Fe": 1.44, "Ru": 1.15, "H": 0.63, "C": 1.12, "O": -1.19, "Cl": -0.59}, "charges_of_unlike_sites_e": {"O1": -1.16, "O2": -1.16, "O3": -1.27, "O4": -1.15, "O5": -1.15, "O6": -1.15, "O7": -1.22, "O8": -1.27, "O9": -1.15}, "mean_basin_volumes_Å3": {"Fe": 10.6, "Ru": 12.8, "H": 2.0, "C": 9.3, "O": 18.3, "Cl": 29.4}}, "structure": {"cell": {"a": 6.751, "b": 11.708, "c": 12.424, "alpha": 103.58, "beta": 99.91, "gamma": 96.56}, "sites": [["Fe", "2i", 0.239, 0.363, 0.1634], ["Ru", "2i", 0.0352, 0.0956, 0.2314], ["Ru", "2i", 0.1937, 0.6485, 0.3476], ["H", "2i", 0.1098, 0.368, 0.9407], ["H", "2i", 0.2603, 0.4892, 1.0038], ["H", "2i", 0.3273, 0.6796, 0.0839], ["H", "2i", 0.4218, 0.7383, 0.8044], ["H", "2i", 0.4341, 0.695, 0.917], ["H", "2i", 0.5222, 0.6317, 0.0522], ["C", "2i", 0.0246, 0.2854, 0.6], ["C", "2i", 0.095, 0.0259, 0.3519], ["C", "2i", 0.1593, 0.0406, 0.8468], ["C", "2i", 0.2287, 0.5678, 0.4627], ["C", "2i", 0.2471, 0.0365, 0.1637], ["C", "2i", 0.3811, 0.7834, 0.4367], ["O", "2i", 0.1269, 0.9802, 0.4229], ["O", "2i", 0.1558, 0.2426, 0.5712], ["O", "2i", 0.2259, 0.4044, 0.0027], ["O", "2i", 0.2453, 0.5201, 0.5328], ["O", "2i", 0.2787, 0.1226, 0.8897], ["O", "2i", 0.3744, 0.0041, 0.122], ["O", "2i", 0.3791, 0.6318, 0.0225], ["O", "2i", 0.4854, 0.2807, 0.1353], ["O", "2i", 0.492, 0.8668, 0.4866], ["Cl", "2i", 0.0383, 0.8106, 0.9244], ["Cl", "2i", 0.0346, 0.5231, 0.781], ["Cl", "2i", 0.1409, 0.7525, 0.198], ["Cl", "2i", 0.2283, 0.817, 0.6841], ["Cl", "2i", 0.2692, 0.2793, 0.3326], ["Cl", "2i", 0.4612, 0.5602, 0.2656]], "relaxed_in": "r²SCAN+U+rVV10 (U = 2.5 eV on Fe)", "starting_structure": "a measured one from the Crystallography Open Database"}, "ground_state": {"method": "r²SCAN+U+rVV10", "program": "our DFT code", "energy_above_hull_meV_per_atom": 25, "magnetic_order": "ferromagnetic", "kind_of_order_is_decided_in_this_method": false}, "notes_on_the_results": {"notes": ["The basins leave out 4% of the cell, where the density is under 0.001 electrons per bohr³.", "The remaining notes are on the crystal's structure and ground state.", "The magnetic order is undecided, since the lowest states are too close to rank with confidence."]}, "run_times": {"this_property": ["Our DFT code, r²SCAN+U+rVV10 single point with Bader charges (60 atoms, 54 k-points, spin-polarised): 2.1 min on 16 vCPUs (AMD EPYC)."]}}